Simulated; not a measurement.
{"formula": "KPu2O7", "space_group": "Pm", "property": "relaxed structure and formation energy", "method": {"name": "r²SCAN+U (U = 1 eV on Pu)", "program": "dft", "known_error": "On 18 oxides and halides of Np and Pu in our tests, each left out of the fit of its elements' energies, it missed measured formation enthalpies by 0.04 eV per atom on average, but, partly against estimated enthalpies, it put some halides 0.05 to 0.27 too low."}, "notes": ["A learned potential took the relaxation's first steps, and DFT finished it. No distortion of lower symmetry was looked for, except any that an order of spins or orbitals brings, so the crystal may be unstable against one.", "The values with spin–orbit coupling rest on a further run, with no atom moved and the spins started along c. All the others leave it out.", "The hull is built from a list of measured and predicted phases of these elements, in the same method. Most of those were relaxed by a learned potential and then loosely by DFT, which in a few left the potential's cell as it was.", "The energies of the metals with a U, and of O₂, F₂ and Cl₂, each have a shift that is fitted to measured formation enthalpies.", "The density takes Pu's mass number as 244.", "A label such as Pu1 counts that element's sites, in the structure's order.", "The formation energy is relative to bcc K, Pu's fitted energy and O₂'s fitted energy.", "Our list of phases has no other structure of this formula, so none was compared.", "The moments on plutonium are the spins alone, without the orbital moment, which opposes the spin and is usually as large or larger. The real moments on plutonium, and their order, may be quite different, or they may vanish.", "Plutonium has no stable isotope, so this crystal is radioactive.", "Its gap is called direct or indirect in the zone of the magnetic cell, which is twice as large as the crystal's primitive cell and folds its bands.", "The formation energy isn't corrected for spin–orbit coupling.", "In our tests on NpO₂ and PuO₂, the gap in r²SCAN+U was 0.9 to 1.4 eV too narrow (against the measured gaps in McCleskey et al., J. Appl. Phys. 113, 013515, 2013).", "With spin–orbit coupling a gap in r²SCAN+U is usually too narrow, so it needn't be nearer the real one than the gap without.", "r²SCAN+U can choose the wrong magnetic order, or give one to a crystal that really has none.", "With a U, an order of the f orbitals can distort a crystal far more than it really does."], "caution": "Some of these results are doubtful; see the notes after them.", "structure": {"cell": {"a": 6.344, "b": 4.169, "c": 7.014, "beta": 92.56}, "sites": [["K", "1a", 0, 0, 0], ["Pu", "1b", 0.2475, 0.5, 0.6228], ["Pu", "1b", 0.4826, 0.5, 0.1901], ["O", "1a", 0.241, 0, 0.6249], ["O", "1a", 0.4882, 0, 0.1991], ["O", "1b", 0.2096, 0.5, 0.2902], ["O", "1b", 0.323, 0.5, 0.9097], ["O", "1b", 0.5165, 0.5, 0.5489], ["O", "1b", 0.7434, 0.5, 0.0975], ["O", "1b", 0.9778, 0.5, 0.6775]], "relaxed_in": "r²SCAN+U (U = 1 eV on Pu)", "before_relaxation": {"source": "a calculated one from the Alexandria database", "left_out_as_compressed": true, "compared_with": "the relaxed cell, which is over 3% larger"}}, "values": {"formation_energy_eV_per_atom": -2.327, "energy_above_hull_meV_per_atom": 186, "band_gap_eV": 1.13, "gap_is_direct": false, "least_direct_gap_eV": 1.18, "density_g_per_cm3": 5.73, "volume_Å3_per_atom": 18.54, "magnetic_order": "antiferromagnetic", "kind_of_order_is_decided_in_this_method": true, "net_moment_μB_per_formula_unit": 0.0, "band_gap_with_spin_orbit_eV": 0.74, "dimensions_of_bonding": 3, "is_polar": true, "nearest_neighbours_Å": {"Pu–O": 1.77, "K–O": 2.75}, "neighbours": {"K": "10 O at 2.75 to 3.34 Å [1 more O at 3.59 Å]", "Pu1": "6 O (2 at 1.77 to 1.81 and 4 at 2.05 to 2.33 Å, the nearest two 176° apart) [PuO₆ octahedron, uneven bonds, angles 77 to 99°]", "Pu2": "6 O (5 at 1.80 to 2.17 and 1 at 2.52 Å) [PuO₆ octahedron, uneven bonds, angles 71 to 109°]", "O1 and O2": "2 Pu at 2.09 Å (176 to 178° apart) and 1 K at 3.10 to 3.34 Å", "O3": "2 Pu at 1.90 and 2.33 Å (108° apart) and 2 K at 3.16 Å", "O4": "2 Pu at 2.05 and 2.17 Å (166° apart) and 2 K at 3.01 Å", "O5": "2 Pu at 1.81 and 2.52 Å (104° apart)", "O6 and O7": "1 Pu at 1.77 to 1.80 Å and 2 K at 2.75 to 3.07 Å"}, "shortest_distances_of_other_pairs_Å": {"Pu–Pu": 3.44, "K–Pu": 3.77}, "lowest_mixture_of_other_formulas": [{"formula": "K2Pu2O7", "space_group": "P-1", "share_of_atoms": 0.55, "formation_energy_eV_per_atom": -2.598, "structure_is_by_analogy": true}, {"formula": "PuO2", "space_group": "Fm-3m", "share_of_atoms": 0.3, "formation_energy_eV_per_atom": -3.613, "structure_is_from": "the Materials Project"}, {"formula": "O2", "share_of_atoms": 0.15}], "energy_above_that_mixture_meV_per_atom": 186}, "notes_on_the_results": {"notes": ["The crystal's relaxation began in space group Cmmm with 10 atoms in the primitive cell, and didn't keep that symmetry.", "Through its 6 O, each Pu shares an edge with 1 Pu, and corners with 3 Pu (Pu–O–Pu 166 to 178°). That count leaves out K.", "Occupations of the f shells' natural orbitals, out of 1 for each spin, with U = 1 eV on Pu: Pu2, majority 0.99, 0.96, 0.62, 0.37, 0.28, 0.17, 0.16 and minority 0.49, 0.26, 0.20, 0.14 × 2, 0.10, 0.00; Pu1, majority 0.99, 0.66, 0.41, 0.38, 0.27 × 2, 0.20 and minority 0.60, 0.29, 0.27, 0.20 × 2, 0.18, 0.00. These 5f orbitals are found without spin–orbit coupling, which would mix them, so the real states are combinations of them.", "The electrons with a U may settle in several states, and this is the lowest that a search found in this cell. The orbitals with a U have less symmetry than the starting structure, and the atoms were free to follow."]}, "run_times": {"relaxation_and_ground_state": ["The learned potential PET-OMat, first guess at the structure, which DFT may not use (10 atoms): 6 s on 4 vCPUs (AMD EPYC).", "r²SCAN+U single point, 41 runs: from 28 s (10 atoms, 60 k-points, spin-polarised) to 6.3 min (10 atoms, 48 k-points, spin-polarised) on 4 vCPUs, summing to 63 min.", "r²SCAN+U single point, 27 runs (spin-polarised): from 14 s (20 atoms, 72 k-points, light settings) to 6.7 min (20 atoms, 288 k-points) on 16 vCPUs (Intel Xeon), summing to 29 min.", "r²SCAN+U search for the lowest filling of the orbitals, 3 runs (spin-polarised, light settings): from 33 s (20 atoms, 8 k-points) to 1.8 min (10 atoms, 18 k-points) on 4 vCPUs (Intel Xeon), summing to 3.1 min.", "r²SCAN+U relaxation, 11 runs (spin-polarised): from 49 s (20 atoms, 48 k-points, 2 steps) to 38 min (20 atoms, 288 k-points, 29 steps) on 16 vCPUs (Intel Xeon), summing to 2.5 h.", "r²SCAN+U relaxation, stopped by an error (20 atoms, 48 k-points, spin-polarised, 31 steps): 12 min on 16 vCPUs (Intel Xeon).", "r²SCAN+U relaxation, unconverged (10 atoms, 200 k-points, spin-polarised, 30 steps): 22 min on 16 vCPUs (Intel Xeon).", "r²SCAN+U single point with band energies, 4 runs (20 atoms, spin-polarised): from 51 s (3×3×3 k-mesh, bands at 13 k-points) to 4.4 min (108 k-points, bands at 67 k-points) on 16 vCPUs (Intel Xeon), summing to 9.6 min.", "r²SCAN+U+SOC single point with band energies, 2 runs (20 atoms, 3×3×3 k-mesh): 5.7 min (bands at 13 k-points) and 62 min (with a search for the band edges over many further k-points) on 16 vCPUs (Intel Xeon).", "Together these used 81 vCPU-hours."]}}